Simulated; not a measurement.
{"formula": "Sr3NiIn3", "space_group": "C2/m", "property": "relaxed structure and formation energy", "method": {"name": "r²SCAN", "program": "dft", "known_error": "On alloys and other crystals with few anions or none in our tests, it missed measured formation enthalpies by 0.05 eV per atom and volumes by 1.5% on average. Its competing phases and elements may have used any of our builds. Put on one zero, their energies agreed within 0.13 meV per atom in nine of ten, but about one magnetic run in fifty ended in another state."}, "notes": ["A learned potential took the relaxation's first steps, and DFT finished it. No distortion of lower symmetry was looked for, except any that an order of spins or orbitals brings, so the crystal may be unstable against one.", "The hull is built from a list of measured and predicted phases of these elements, in the same method. Most of those were relaxed by a learned potential and then loosely by DFT, which in a few left the potential's cell as it was.", "In our tests the cohesive energies of 22 transition metals missed by 0.4 eV per atom on average, and a compound carries its elements' errors in proportion.", "The states at the Fermi level are averaged over about 0.1 eV.", "A label such as Sr1 counts that element's sites, in the structure's order.", "The formation energy is relative to fcc Sr (ferromagnetic in r²SCAN, unlike the real metal; the moments lower that metal by about 8 meV per Sr atom), ferromagnetic fcc Ni and tetragonal In.", "Our list of phases has no other structure of this formula, so none was compared."], "structure": {"cell": {"a": 12.418, "b": 4.352, "c": 16.681, "beta": 108.19}, "sites": [["Sr", "4i", 0.0152, 0, 0.3915], ["Sr", "4i", 0.1121, 0, 0.9196], ["Sr", "4i", 0.2456, 0, 0.242], ["Ni", "4i", 0.2866, 0, 0.6157], ["In", "4i", 0.3121, 0, 0.4586], ["In", "4i", 0.3926, 0, 0.92], ["In", "4i", 0.464, 0, 0.7576]], "relaxed_in": "r²SCAN", "before_relaxation": {"source": "a calculated one from the Alexandria database", "space_group": "C2/m", "cell": {"a": 12.597, "b": 4.247, "c": 17, "beta": 107.26}, "sites": [["Sr", "4i", 0.0165, 0, 0.3915], ["Sr", "4i", 0.1163, 0, 0.9197], ["Sr", "4i", 0.2447, 0, 0.2446], ["Ni", "4i", 0.2949, 0, 0.6199], ["In", "4i", 0.3141, 0, 0.4588], ["In", "4i", 0.3939, 0, 0.92], ["In", "4i", 0.4706, 0, 0.7607]]}}, "values": {"formation_energy_eV_per_atom": -0.42, "energy_above_hull_meV_per_atom": 64, "cohesive_energy_eV_per_atom": 2.88, "band_gap_eV": 0.0, "states_at_fermi_level_per_eV_per_atom": 0.58, "unenhanced_sommerfeld_coefficient_mJ_per_K2_per_mol_of_atoms": 1.36, "density_g_per_cm3": 5.17, "volume_Å3_per_atom": 30.59, "magnetic_order": "none", "dimensions_of_bonding": 3, "is_polar": false, "nearest_neighbours_Å": {"Ni–In": 2.61, "In–In": 3.1, "Sr–Ni": 3.32, "Sr–In": 3.37}, "neighbours": {"Sr1": "3 Ni (2 at 3.32 and 1 at 3.71 Å), 7 In (2 at 3.37, 3 at 3.50 and 2 at 3.76 Å) and 3 Sr (1 at 3.76 and 2 at 4.12 Å)", "Sr2": "7 In at 3.46 to 3.51 Å and 8 Sr at 4.23 to 4.43 Å", "Sr3": "2 Ni at 3.33 Å, 6 In at 3.39 to 3.60 Å and 8 Sr at 4.12 to 4.42 Å", "Ni": "4 In (2 at 2.61, 1 at 2.68 and 1 at 2.74 Å) and 5 Sr (2 at 3.32, 2 at 3.33 and 1 at 3.71 Å)", "In1": "3 Ni (2 at 2.61 and 1 at 2.74 Å), 2 In at 3.22 Å and 6 Sr (1 at 3.45, 3 at 3.50 and 2 at 3.76 Å)", "In2": "2 In at 3.10 and 3.13 Å (110° apart) and 7 Sr (2 at 3.46, 3 at 3.48 and 2 at 3.49 Å)", "In3": "1 Ni at 2.68 Å, 1 In at 3.10 Å and 7 Sr at 3.37 to 3.60 Å"}, "lowest_mixture_of_other_formulas": [{"formula": "SrIn", "space_group": "Fdd2", "share_of_atoms": 0.857, "formation_energy_eV_per_atom": -0.564, "structure_is_from": "the Materials Project"}, {"formula": "Ni", "share_of_atoms": 0.143}], "energy_above_that_mixture_meV_per_atom": 64}, "notes_on_the_results": {"notes": ["No lower state came from starting with parallel or opposed spins."]}, "run_times": {"relaxation_and_ground_state": ["The learned potential PET-OMat, first guess at the structure, which DFT may not use (14 atoms): 8 s on 4 vCPUs (AMD EPYC).", "r²SCAN single point, 2 runs (14 atoms): 30 s (90 k-points, light settings) and 50 s (36 k-points, spin-polarised) on 4 vCPUs (Intel Xeon).", "r²SCAN single point, 10 runs: from 9 s (14 atoms, 96 k-points, light settings) to 1.7 min (28 atoms, 48 k-points, spin-polarised, light settings) on 16 vCPUs, summing to 5.1 min.", "r²SCAN relaxation (14 atoms, 108 k-points, 7 steps): 27 s on 16 vCPUs (AMD EPYC).", "r²SCAN single point with band energies (14 atoms, 120 k-points, bands at 168 k-points): 34 s on 16 vCPUs (AMD EPYC).", "Together these used 1.7 vCPU-hours."]}}